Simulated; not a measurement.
{"formula": "Sc6Ru5", "space_group": "Immm", "property": "orbital make-up of the electronic states", "method": {"name": "r²SCAN, with Löwdin's projections of the states", "program": "our DFT code", "known_error": "In our tests on 61 crystals, our DFT code and VASP agreed within 0.05 eV on a centre and 1 point on a share nine times in ten, but another choice of orbitals often changes a share by 10 to 60% of itself, and typically moves a centre by 0.1 eV, or by 0.3 for an early metal's d and 0.7 for a metal's p."}, "notes": ["Our DFT code projects the states on free atoms' orbitals, made orthogonal by Löwdin's method, and our own script averages over energy, so counts and shares are approximate.", "A shell's centre is the mean energy of the middle 80% of its filled states, over all its element's atoms, and its marks are the means around their 10% and 90% points. Its count includes its share of the bonds, so a formally empty shell has one too.", "Energies are from the Fermi level, and states are counted down to −12 eV, or −17 for Sc 3d. A shell may have gaps between its marks, so its centre is a mean and needn't be a level. Weight in a distant band can pull a mark far out, and the centre too.", "Densities of states are of both spins, and are converged to about 5%, except beside narrow peaks and in dips. Those at the Fermi level are averaged over about 0.1 eV, so beside a steep edge they take in its tail.", "The rest of the states lies in shells that aren't named, such as most elements' outer s, or in no orbital, as between the atoms. Most metals' empty p shells aren't projected on, so their neighbours' counts and shares take in part of that weight.", "The d shell of Sc is wide enough to take in part of the neighbours' states, so its weight in the filled states and at the Fermi level can be too high."], "structure": {"cell": {"a": 4.531, "b": 6.384, "c": 13.453}, "sites": [["Sc", "4g", 0, 0.2464, 0], ["Sc", "8l", 0, 0.2516, 0.3326], ["Ru", "2b", 0, 0.5, 0.5], ["Ru", "4i", 0, 0, 0.1644], ["Ru", "4j", 0.5, 0, 0.3312]], "relaxed_in": "r²SCAN", "starting_structure": "a calculated one from the Alexandria database"}, "values": {"filled_shells": {"Sc 3d": {"electrons_per_atom": 1.8, "centre_eV": -1.87, "lower_mark_eV": -3.2, "upper_mark_eV": -0.5}, "Ru 4d": {"electrons_per_atom": 7.6, "centre_eV": -1.82, "lower_mark_eV": -3.1, "upper_mark_eV": -0.7}}, "states_at_the_fermi_level_per_eV_per_atom": 0.6, "mean_states_per_eV_per_atom_in_ranges_from_the_fermi_level": {"−1.5 to 0 eV": 1.23, "−0.3 to 0 eV": 0.54, "0 to 0.3 eV": 0.6, "0 to 1.5 eV": 0.48}, "shares_at_the_fermi_level_percent": {"Sc 3d": 43, "Ru 4d": 33, "the rest": 25}, "states_at_the_fermi_level_per_eV_per_atom_of_its_element": {"Sc 3d": 0.46, "Ru 4d": 0.43}}, "ground_state": {"method": "r²SCAN", "program": "our DFT code", "energy_above_hull_meV_per_atom": 67, "magnetic_order": "none"}, "notes_on_the_results": {"notes": ["Within 1.5 eV of the Fermi level the density of states, per eV and atom and averaged over about 0.1 eV, is highest (1.89) at the lower end of that range. Within 1.5 eV of the Fermi level it is lowest (0.31) at +1.35 eV."]}, "run_times": {"this_property": ["Our DFT code, r²SCAN single point with density of states (11 atoms, 8×8×8 k-mesh, 15×15×15 k-mesh for the density of states): 62 s on 16 vCPUs (AMD EPYC)."]}}